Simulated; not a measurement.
{"formula": "Ga2S3", "space_group": "Cc", "property": "effective masses", "method": {"name": "r²SCAN without spin–orbit coupling or phonons, as the bare bands' conductivity masses, averaged over each edge's carriers at 300 K", "program": "The DFT code and BoltzTraP2 26.3.1", "known_error": "In our tests against HSE06 with spin–orbit coupling, r²SCAN's mean masses were 8% off for the electrons of 12 semiconductors and 13% off for the holes of nine, which were mostly too light."}, "notes": ["A carrier's mass is the harmonic mean over directions.", "The distance to the next band is the least at one k-point, among the states within 0.1 eV of the edge.", "The remaining notes are on the crystal's structure and ground state.", "The gap in r²SCAN is typically 20 to 30% too narrow, by our tests."], "values": {"electron_mass_mₑ": 0.3, "electron_masses_by_direction_mₑ": {"at 3° from the normal to the ab plane": 0.23, "along b": 0.35, "at 3° from a": 0.36}, "electron_density_of_states_mass_mₑ": 0.3, "effective_density_of_conduction_states_at_300_K_per_cm3": 4e+18, "conduction_bottom_at": "Γ", "distance_to_the_next_conduction_band_eV": 0.44, "hole_mass_mₑ": 1.5, "hole_masses_by_direction_mₑ": {"at 10° from c": 0.61, "at 10° from the normal to the bc plane": 3.4, "along b": 8.0}, "hole_density_of_states_mass_mₑ": 3.1, "effective_density_of_valence_states_at_300_K_per_cm3": 1.4e+20, "valence_top_at": "Γ", "distance_to_the_next_valence_band_eV": 0.5}, "structure": {"cell": {"a": 11.254, "b": 6.458, "c": 7.059, "beta": 121.07}, "sites": [["Ga", "4a", 0, 0.0664, 0], ["Ga", "4a", 0.1591, 0.4023, 0.4903], ["S", "4a", 0.0303, 0.4128, 0.1076], ["S", "4a", 0.2021, 0.0893, 0.6343], ["S", "4a", 0.3631, 0.413, 0.117]], "relaxed_in": "r²SCAN", "starting_structure": "a measured one from the Crystallography Open Database"}, "ground_state": {"method": "r²SCAN", "program": "dft", "energy_above_hull_meV_per_atom": 0, "magnetic_order": "none"}, "run_times": {"this_property": ["r²SCAN single point with band energies, 2 runs (10 atoms, 48 k-points): 6 s (bands at 1 k-point) and 19 s (bands at 80 k-points) on 4 vCPUs (AMD EPYC).", "r²SCAN single point with band energies, 4 runs (10 atoms, 48 k-points): from 24 s to 29 s (both of those: bands at 320 k-points) on 16 vCPUs, summing to 1.8 min.", "BoltzTraP2, band interpolation and Boltzmann transport (10 atoms, 2 bands, 598 irreducible k-points): 9 s on 4 vCPUs (AMD EPYC).", "Together these used 31 vCPU-minutes."]}}